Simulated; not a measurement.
{"formula": "RbNaCdSe2", "space_group": "P3m1", "property": "band gap", "method": {"name": "HSE06, without phonons or spin–orbit coupling, but for the values that name the coupling", "program": "dft", "known_error": "In our tests on 150 semiconductors to which it gave 1 to 4 eV, HSE06 missed the measured gap by 0.3 eV on average, and was up to about 1 eV too narrow in ionic ones."}, "notes": ["The change that spin–orbit coupling makes to the gap is from HSE06 made self-consistent with it.", "In our tests on 16 gaps under 4 eV, HSE06 with the coupling was 0.2 eV narrower than measured on average, and it can be 1 eV narrower in an ionic crystal."], "values": {"band_gap_eV": 1.64, "gap_type": "direct", "valence_top_at": "Γ", "conduction_bottom_at": "Γ", "least_direct_gap_eV": 1.64, "band_gap_with_spin_orbit_eV": 1.51, "least_direct_gap_with_spin_orbit_eV": 1.51}, "structure": {"cell": {"a": 4.588, "c": 8.047}, "sites": [["Rb", "1a", 0, 0, 0], ["Na", "1b", "1/3", "2/3", 0.3537], ["Cd", "1c", "2/3", "1/3", 0.5979], ["Se", "1b", "1/3", "2/3", 0.7147], ["Se", "1c", "2/3", "1/3", 0.2703]], "relaxed_in": "r²SCAN+rVV10", "starting_structure": "a calculated one, made by putting other elements into a structure from the Materials Project or the Crystallography Open Database and relaxing it with the learned potential PET-OMat"}, "ground_state": {"method": "r²SCAN+rVV10", "program": "dft", "energy_above_hull_meV_per_atom": 36, "band_gap_eV": 1.13, "magnetic_order": "none"}, "notes_on_the_results": {"notes": ["The remaining notes are on the crystal's structure and ground state.", "The crystal lies 36 meV per atom above another structure of this formula, one from our own calculations in space group C2/m."]}, "run_times": {"this_property": ["HSE06 single point (5 atoms, 144 k-points): 13 s on 16 vCPUs (Intel Xeon).", "r²SCAN+SOC single point with band energies (5 atoms, 75 k-points, with a search for the band edges over many further k-points): 7 s on 16 vCPUs (Intel Xeon).", "HSE06+SOC single point (5 atoms, 144 k-points): 2.3 min on 16 vCPUs (Intel Xeon).", "r²SCAN single point, 2 runs (5 atoms): 7 s (75 k-points) and 16 s (320 k-points) on 4 vCPUs (Intel Xeon).", "r²SCAN single point with band energies, 2 runs (5 atoms, 75 k-points): 6 s (bands at 4 k-points) and 18 s (bands at 76 k-points) on 4 vCPUs (Intel Xeon).", "Together these used 45 vCPU-minutes."]}}